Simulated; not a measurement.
{"formula": "RaLa2PtO5", "space_group": "P4/mbm", "property": "relaxed structure and formation energy", "method": {"name": "r²SCAN", "program": "dft", "known_error": "On oxides and halides in our tests, it missed measured formation enthalpies by 0.07 eV per atom and volumes by 1% on average."}, "notes": ["A learned potential took the relaxation's first steps, and DFT finished it. No distortion of lower symmetry was looked for, except any that an order of spins or orbitals brings, so the crystal may be unstable against one.", "The values with spin–orbit coupling rest on a further run, with no atom moved. All the others leave it out.", "The hull is built from a list of measured and predicted phases of these elements, in the same method. Most of those were relaxed by a learned potential and then loosely by DFT, which in a few left the potential's cell as it was.", "In our tests the cohesive energies of 22 transition metals missed by 0.4 eV per atom on average, and a compound carries its elements' errors in proportion.", "A label such as O1 counts that element's sites, in the structure's order.", "The formation energy is relative to bcc Ra, double hcp La, fcc Pt and O₂ molecules.", "Our list of phases has no other structure of this formula, so none was compared.", "Nearly all the compounds of Ra from which the hull is built are copies of like elements' compounds, so a missing competing phase is likelier than usual.", "Radium has no stable isotope, so this crystal is radioactive.", "In our tests on compounds of Rh, Ir, Pd, Pt or Au with oxygen or a halogen, the gap in r²SCAN was typically 30 to 50% narrower than HSE06's, which may itself be too wide.", "With spin–orbit coupling a gap in r²SCAN is usually too narrow, so it needn't be nearer the real one than the gap without."], "values": {"formation_energy_eV_per_atom": -2.875, "energy_above_hull_meV_per_atom": 0, "cohesive_energy_eV_per_atom": 6.12, "band_gap_eV": 2.78, "gap_is_direct": false, "least_direct_gap_eV": 3.07, "density_g_per_cm3": 8.96, "volume_Å3_per_atom": 16.05, "magnetic_order": "none", "formation_energy_with_spin_orbit_eV_per_atom": -2.872, "band_gap_with_spin_orbit_eV": 2.64, "least_direct_gap_with_spin_orbit_eV": 2.86, "dimensions_of_bonding": 3, "is_polar": false, "nearest_neighbours_Å": {"Pt–O": 2.02, "La–O": 2.36, "Ra–O": 2.99}, "neighbours": {"Ra": "10 O (2 at 2.99 and 8 at 3.07 Å)", "La": "8 O (2 at 2.36, 2 at 2.56 and 4 at 2.66 Å)", "Pt": "4 O at 2.02 Å [PtO₄ square, angles 85 to 95°]", "O1": "4 La at 2.56 Å and 2 Ra at 2.99 Å", "O2": "1 Pt at 2.02 Å, 3 La (1 at 2.36 and 2 at 2.66 Å) and 2 Ra at 3.07 Å"}, "shortest_distances_of_other_pairs_Å": {"La–La": 3.45, "La–Pt": 3.46, "Ra–Pt": 3.47, "Ra–La": 3.94}, "lowest_mixture_of_other_formulas": [{"formula": "La2O3", "space_group": "P-3m1", "share_of_atoms": 0.556, "formation_energy_eV_per_atom": -3.683, "structure_is_from": "the Materials Project"}, {"formula": "Ra4Pt3O9", "space_group": "P1", "share_of_atoms": 0.296, "formation_energy_eV_per_atom": -1.839, "structure_is_by_analogy": true}, {"formula": "Ra2PtO3", "space_group": "Immm", "share_of_atoms": 0.111, "formation_energy_eV_per_atom": -2.029, "structure_is_by_analogy": true}, {"formula": "Pt", "share_of_atoms": 0.037}], "energy_above_that_mixture_meV_per_atom": -58}, "structure": {"cell": {"a": 6.946, "c": 5.987}, "sites": [["Ra", "2a", 0, 0, 0], ["La", "4h", 0.1759, 0.6759, 0.5], ["Pt", "2d", 0, 0.5, 0], ["O", "2b", 0, 0, 0.5], ["O", "8k", 0.3611, 0.8611, 0.2492]], "relaxed_in": "r²SCAN", "before_relaxation": {"source": "a guess, made by putting other elements into another crystal's structure, with its cell estimated from like compounds, by learned potentials and a fit to DFT's volumes", "space_group": "P4/mbm", "cell": {"a": 6.941, "c": 5.984}, "sites": [["Ra", "2a", 0, 0, 0], ["La", "4h", 0.1745, 0.6745, 0.5], ["Pt", "2d", 0, 0.5, 0], ["O", "2b", 0, 0, 0.5], ["O", "8k", 0.3609, 0.8609, 0.2519]]}}, "notes_on_the_results": {"notes": ["Through its 10 O, Ra shares faces with 8 La, edges with 4 Ra and 4 Pt, and corners with 2 Ra and 8 La. Through its 8 O, La shares faces with 4 Ra and 5 La, edges with 2 Pt, and corners with 4 Ra, 2 La and 2 Pt. Through its 4 O, Pt shares edges with 4 Ra and 4 La, and corners with 4 La.", "The relaxed crystal is itself among the listed phases, one built by analogy with a form of BaLa₂PtO₅.", "No moments survive from a start with parallel spins.", "The band gap is indirect, from Z to M. The least direct gap lies at a point near k = (0.22, 0.22, 0.5). Here k is in the reciprocal axes of the conventional cell."]}, "run_times": {"relaxation_and_ground_state": ["The learned potential PET-MAD, first guess at the structure, which DFT may not use (18 atoms): 9 s on 4 vCPUs (AMD EPYC).", "r²SCAN single point, 3 runs (18 atoms): from 21 s (24 k-points) to 80 s (36 k-points, spin-polarised) on 4 vCPUs (Intel Xeon), summing to 2.4 min.", "r²SCAN relaxation (18 atoms, 36 k-points, 6 steps): 95 s on 4 vCPUs (Intel Xeon).", "r²SCAN single point with band energies (18 atoms, 36 k-points, bands at 43 k-points): 8 s on 16 vCPUs (AMD EPYC).", "r²SCAN single point with band energies, 2 runs (18 atoms, 36 k-points): 49 s (bands at 17 k-points) and 55 s (bands at 29 k-points) on 4 vCPUs (Intel Xeon).", "r²SCAN+SOC single point with band energies, 2 runs (18 atoms, 24 k-points): 2.2 min (bands at 12 k-points) and 6.5 min (with a search for the band edges over many further k-points) on 16 vCPUs (Intel Xeon).", "Together these used 2.8 vCPU-hours."]}}